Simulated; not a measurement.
{"formula": "Nb4SnC2P", "space_group": "P-6m2", "property": "surface energy and work function", "of": {"face": "(1 0 -1 1)", "terminations": ["Nb, with C at 1.16 Å beneath it as cut", "P, with Nb at 0.55 Å and C at 1.21 Å beneath it as cut"]}, "method": {"name": "r²SCAN on a slab", "program": "dft", "known_error": "In our r²SCAN tests, work functions were 0.2 eV too low on average and up to 0.7 (37 faces of 16 crystals), and five elements' mean surface energies within 21% of measurement; compounds' are untested."}, "notes": ["The surface stress is rough: in our test on one face of a metal, it went from 0.8 to 1.9 N/m with the mesh and the thickness.", "The cut isn't flat, but goes round some atoms.", "The cut breaks 28.1 Nb–Nb (2.98 to 3.28 Å), 9.4 Nb–C (2.19 to 2.25 Å), 7.0 Nb–Sn (3.00 Å), 4.7 Nb–P (2.56 Å) and 4.7 Sn–Sn (3.28 Å) bonds per nm², for the two new faces together.", "The slab's two sides differ, so its energy and stress are their means, and any pair of numbers is in the order of the terminations.", "The slab is bare and stoichiometric. A learned potential (PET-OMat) chose its cut and starting positions, from which r²SCAN relaxed it, with its middle held. A reconstruction may have been missed, and no other thickness was tried.", "The values leave out spin–orbit coupling.", "The remaining notes are on the crystal's structure and ground state.", "r²SCAN puts grey tin, the reference for Sn, about 0.1 eV per atom too far below white tin, the metal (against the real difference in Mehl et al., arXiv:2010.07168). So a metal's formation energy can be about 0.1 eV too high for each Sn atom, as our fit to measured intermetallics also finds, with a wide scatter. That changes its energy above the hull only where elemental Sn is a competing phase."], "structure": {"cell": {"a": 3.281, "c": 12.711}, "sites": [["Nb", "2g", 0, 0, 0.364], ["Nb", "2h", "1/3", "2/3", 0.1834], ["Sn", "1a", 0, 0, 0], ["C", "2i", "2/3", "1/3", 0.2692], ["P", "1d", "1/3", "2/3", 0.5]], "relaxed_in": "r²SCAN", "starting_structure": "a calculated one from the Open Quantum Materials Database", "slab": {"atoms": 32, "thickness_A": 11.1, "surface_cell": {"a": 3.28, "b": 13.13, "gamma": 82.8}}}, "values": {"mean_surface_energy_J_per_m2": 1.91, "work_function_eV": [3.52, 4.34], "mean_tensile_surface_stress_averaged_over_directions_N_per_m": 2.6, "outer_atoms_move_out_from_slab_middle_A": [{"Nb": -0.34}, {"P": 0.05}]}, "ground_state": {"method": "r²SCAN", "program": "dft", "energy_above_hull_meV_per_atom": 13, "magnetic_order": "none"}, "run_times": {"this_property": ["The learned potential PET-OMat, first guess at the structure, which DFT may not use (8 atoms): 11 s on 4 vCPUs (AMD EPYC).", "The learned potential PET-OMat, screening and relaxations of candidate slabs, 3 runs (at most 112 atoms): from 51 s (1 face) to 2.3 min (13 faces) on 16 vCPUs (Intel Xeon), summing to 4.2 min.", "r²SCAN relaxation in a fixed cell (8 atoms, 121 k-points, cell with vacuum, 5 steps): 17 s on 4 vCPUs (Intel Xeon).", "r²SCAN relaxation in a fixed cell, 2 runs (32 atoms, 33 k-points, cell with vacuum): 54 s (7 steps) and 76 s (6 steps) on 16 vCPUs.", "r²SCAN single point, 4 runs (8 atoms): from 26 s (289 k-points, cell with vacuum) to 3.5 min (2,040 k-points) on 4 vCPUs (Intel Xeon), summing to 6.5 min.", "r²SCAN single point, 2 runs (32 atoms, 85 k-points, cell with vacuum): 46 to 54 s each on 16 vCPUs (AMD EPYC).", "Together these used 2.6 vCPU-hours.", "These runs were for 3 cuts of its faces together."]}}